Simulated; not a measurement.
{"formula": "PdTe5", "space_group": "P2/m", "property": "surface energy and work function", "of": {"face": "(1 0 -1)", "termination": "half a plane of Te, with Te at 0.35 Å and PdTe2 at 2.19 Å beneath it as cut"}, "method": {"name": "r²SCAN+rVV10 on a slab", "program": "dft", "known_error": "In our r²SCAN tests, work functions were 0.2 eV too low on average and up to 0.7 (37 faces of 16 crystals), and five elements' mean surface energies within 21% of measurement; compounds' are untested."}, "notes": ["The surface stress is rough: in our test on one face of a metal, it went from 0.8 to 1.9 N/m with the mesh and the thickness.", "The cut leaves half of one plane on each side, and a face that ends in a whole plane can have very different values.", "The cut breaks 20.3 Te–Te (2.84 to 3.40 Å) bonds per nm², for the two new faces together.", "The slab is bare and stoichiometric. A learned potential (PET-OMat) chose its cut and starting positions, from which r²SCAN+rVV10 relaxed it. A reconstruction may have been missed, and no other thickness was tried.", "The values leave out spin–orbit coupling."], "values": {"surface_energy_J_per_m2": 0.43, "work_function_eV": 4.75, "tensile_surface_stress_averaged_over_directions_N_per_m": 0.5, "outer_atoms_move_out_from_slab_middle_A": {"Te": -0.25}}, "structure": {"cell": {"a": 5.151, "b": 4.136, "c": 8.07, "beta": 90.84}, "sites": [["Pd", "1a", 0, 0, 0], ["Te", "1f", 0, 0.5, 0.5], ["Te", "2m", 0.275, 0, 0.2877], ["Te", "2n", 0.2983, 0.5, 0.8784]], "relaxed_in": "r²SCAN+rVV10", "starting_structure": "a calculated one from the Alexandria database", "slab": {"atoms": 48, "thickness_A": 17.5, "surface_cell": {"a": 8.27, "b": 9.51, "gamma": 90.0}}}, "ground_state": {"method": "r²SCAN+rVV10", "program": "dft", "energy_above_hull_meV_per_atom": 29, "magnetic_order": "none"}, "run_times": {"this_property": ["The learned potential PET-OMat, first guess at the structure, which DFT may not use (6 atoms): 10 s on 4 vCPUs (AMD EPYC).", "The learned potential PET-OMat, screening and relaxations of candidate slabs, 3 runs (at most 112 atoms): from 58 s (1 face) to 3.9 min (12 faces) on 16 vCPUs (AMD EPYC), summing to 6.1 min.", "r²SCAN+rVV10 relaxation in a fixed cell, 3 runs (cell with vacuum): from 37 s (18 atoms, 45 k-points, 6 steps) to 2.4 min (48 atoms, 20 k-points, 9 steps) on 16 vCPUs (AMD EPYC), summing to 3.9 min.", "r²SCAN+rVV10 single point, 6 runs: from 19 s (6 atoms, 1,274 k-points) to 1.8 min (48 atoms, 42 k-points, cell with vacuum) on 16 vCPUs (AMD EPYC), summing to 4.5 min.", "Together these used 3.8 vCPU-hours.", "These runs were for 3 cuts of its faces together."]}}